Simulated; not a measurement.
{"formula": "C24H32CdN4O14S2", "space_group": "P-1", "property": "electric field gradients and quadrupole couplings", "method": {"name": "r²SCAN+rVV10", "program": "dft", "known_error": "In our tests on 74 crystals, 83 quadrupole couplings of various elements lay typically 10% from the measured ones, and within 25% four times in five, though small ones can be far off."}, "notes": ["The gradients are for atoms at rest. Vzz is the tensor's principal value of largest size. A coupling is the size of eQVzz/h, for the isotope's tabulated quadrupole moment Q (Stone, IAEA, INDC(NDS)-0833, 2021). A site's number counts its element's sites in the structure's order.", "Our tests had no ²H, and no ¹⁴N in a molecule. Where water or a CH₃, NH₃ or NH₄ group turns, a measured coupling is an average, and can be far smaller.", "The remaining notes are on the crystal's structure and ground state.", "The gap in r²SCAN+rVV10 is typically 20 to 30% too narrow, by our tests."], "caution": "Some of these results are doubtful; see the notes after them.", "values": {"sites": {"N1": {"Vzz_1e21_V_per_m2": -7.07, "asymmetry": 0.26, "Vzz_axis": "at 59° to its shortest bond (to C)", "isotope": "14N", "quadrupole_coupling_size_MHz": 3.49, "highest_NQR_line_MHz": 2.84}, "N2": {"Vzz_1e21_V_per_m2": -6.0, "asymmetry": 0.36, "Vzz_axis": "at 86° to the line to its nearest atom, an H", "isotope": "14N", "quadrupole_coupling_size_MHz": 2.96, "highest_NQR_line_MHz": 2.49}, "H1": {"Vzz_1e21_V_per_m2": 2.82, "asymmetry": 0.07, "isotope": "2H", "quadrupole_coupling_size_MHz": 0.195, "highest_NQR_line_MHz": 0.15}, "H2": {"Vzz_1e21_V_per_m2": 2.84, "asymmetry": 0.06, "isotope": "2H", "quadrupole_coupling_size_MHz": 0.196, "highest_NQR_line_MHz": 0.15}, "H3": {"Vzz_1e21_V_per_m2": 3.12, "asymmetry": 0.1, "isotope": "2H", "quadrupole_coupling_size_MHz": 0.215, "highest_NQR_line_MHz": 0.167}, "H4": {"Vzz_1e21_V_per_m2": 2.92, "asymmetry": 0.16, "isotope": "2H", "quadrupole_coupling_size_MHz": 0.202, "highest_NQR_line_MHz": 0.159}, "H5": {"Vzz_1e21_V_per_m2": 2.81, "asymmetry": 0.07, "isotope": "2H", "quadrupole_coupling_size_MHz": 0.194, "highest_NQR_line_MHz": 0.149}, "H6": {"Vzz_1e21_V_per_m2": 3.05, "asymmetry": 0.12, "isotope": "2H", "quadrupole_coupling_size_MHz": 0.211, "highest_NQR_line_MHz": 0.164}, "H7": {"Vzz_1e21_V_per_m2": 2.9, "asymmetry": 0.08, "isotope": "2H", "quadrupole_coupling_size_MHz": 0.201, "highest_NQR_line_MHz": 0.154}, "H8": {"Vzz_1e21_V_per_m2": 3.62, "asymmetry": 0.12, "isotope": "2H", "quadrupole_coupling_size_MHz": 0.25, "highest_NQR_line_MHz": 0.195}, "H9": {"Vzz_1e21_V_per_m2": 3.76, "asymmetry": 0.14, "isotope": "2H", "quadrupole_coupling_size_MHz": 0.26, "highest_NQR_line_MHz": 0.204}, "H10": {"Vzz_1e21_V_per_m2": 2.89, "asymmetry": 0.08, "isotope": "2H", "quadrupole_coupling_size_MHz": 0.2, "highest_NQR_line_MHz": 0.154}, "H11": {"Vzz_1e21_V_per_m2": 3.07, "asymmetry": 0.19, "isotope": "2H", "quadrupole_coupling_size_MHz": 0.212, "highest_NQR_line_MHz": 0.169}, "H12": {"Vzz_1e21_V_per_m2": 3.87, "asymmetry": 0.11, "isotope": "2H", "quadrupole_coupling_size_MHz": 0.267, "highest_NQR_line_MHz": 0.208}, "H13": {"Vzz_1e21_V_per_m2": 2.92, "asymmetry": 0.02, "isotope": "2H", "quadrupole_coupling_size_MHz": 0.201, "highest_NQR_line_MHz": 0.152}, "H14": {"Vzz_1e21_V_per_m2": 2.75, "asymmetry": 0.06, "isotope": "2H", "quadrupole_coupling_size_MHz": 0.19, "highest_NQR_line_MHz": 0.145}, "H15": {"Vzz_1e21_V_per_m2": 2.86, "asymmetry": 0.05, "isotope": "2H", "quadrupole_coupling_size_MHz": 0.198, "highest_NQR_line_MHz": 0.151}, "H16": {"Vzz_1e21_V_per_m2": 3.37, "asymmetry": 0.15, "isotope": "2H", "quadrupole_coupling_size_MHz": 0.233, "highest_NQR_line_MHz": 0.183}, "Cd": {"Vzz_1e21_V_per_m2": 9.62, "asymmetry": 0.92}, "C1": {"Vzz_1e21_V_per_m2": 3.04, "asymmetry": 0.06}, "C2": {"Vzz_1e21_V_per_m2": 2.86, "asymmetry": 0.38}, "C3": {"Vzz_1e21_V_per_m2": 3.07, "asymmetry": 0.8}, "C4": {"Vzz_1e21_V_per_m2": 3.2, "asymmetry": 0.2}, "C5": {"Vzz_1e21_V_per_m2": 3.17, "asymmetry": 0.1}, "C6": {"Vzz_1e21_V_per_m2": 2.82, "asymmetry": 0.05}, "C7": {"Vzz_1e21_V_per_m2": -2.18, "asymmetry": 0.35}, "C8": {"Vzz_1e21_V_per_m2": 2.95, "asymmetry": 0.15}, "C9": {"Vzz_1e21_V_per_m2": 3.3, "asymmetry": 0.82}, "C10": {"Vzz_1e21_V_per_m2": 3.2, "asymmetry": 0.42}, "C11": {"Vzz_1e21_V_per_m2": 3.24, "asymmetry": 0.08}, "C12": {"Vzz_1e21_V_per_m2": 3.52, "asymmetry": 0.26}, "O1": {"Vzz_1e21_V_per_m2": -11.1, "asymmetry": 0.9, "isotope": "17O", "quadrupole_coupling_size_MHz": 6.87, "highest_NQR_line_MHz": 1.85}, "O2": {"Vzz_1e21_V_per_m2": -13.4, "asymmetry": 0.7, "isotope": "17O", "quadrupole_coupling_size_MHz": 8.28, "highest_NQR_line_MHz": 2.3}, "O3": {"Vzz_1e21_V_per_m2": -14.4, "asymmetry": 0.76, "isotope": "17O", "quadrupole_coupling_size_MHz": 8.91, "highest_NQR_line_MHz": 2.45}, "O4": {"Vzz_1e21_V_per_m2": 12.7, "asymmetry": 0.06, "isotope": "17O", "quadrupole_coupling_size_MHz": 7.89, "highest_NQR_line_MHz": 2.36}, "O5": {"Vzz_1e21_V_per_m2": -13.8, "asymmetry": 0.46, "isotope": "17O", "quadrupole_coupling_size_MHz": 8.55, "highest_NQR_line_MHz": 2.47}, "O6": {"Vzz_1e21_V_per_m2": 12.4, "asymmetry": 0.17, "isotope": "17O", "quadrupole_coupling_size_MHz": 7.66, "highest_NQR_line_MHz": 2.29}, "O7": {"Vzz_1e21_V_per_m2": 12.3, "asymmetry": 0.15, "isotope": "17O", "quadrupole_coupling_size_MHz": 7.62, "highest_NQR_line_MHz": 2.28}, "S": {"Vzz_1e21_V_per_m2": -1.53, "asymmetry": 0.22, "isotope": "33S", "quadrupole_coupling_size_MHz": 2.58, "highest_NQR_line_MHz": 1.3}}}, "structure": {"cell": {"a": 6.66, "b": 10.318, "c": 11.445, "alpha": 76.49, "beta": 74.61, "gamma": 81.12}, "sites": [["N", "2i", 0.1787, 0.7934, 0.0482], ["N", "2i", 0.4177, 0.3203, 0.2454], ["H", "2i", 0.0654, 0.1031, 0.625], ["H", "2i", 0.0921, 0.3002, 0.8783], ["H", "2i", 0.0677, 0.79, 0.6599], ["H", "2i", 0.085, 0.1379, 0.18], ["H", "2i", 0.0818, 0.483, 0.2043], ["H", "2i", 0.1132, 0.6821, 0.774], ["H", "2i", 0.1313, 0.7053, 0.4757], ["H", "2i", 0.2174, -0.0033, 0.1894], ["H", "2i", 0.2504, 0.9021, 0.4507], ["H", "2i", 0.2862, 0.5558, 0.5587], ["H", "2i", 0.2634, 0.3157, 0.2514], ["H", "2i", 0.2978, 0.9317, 0.5689], ["H", "2i", 0.333, 0.3433, 0.9445], ["H", "2i", 0.466, 0.8703, -0.0184], ["H", "2i", 0.4825, 0.3625, 0.6596], ["H", "2i", 0.5019, 0.2322, 0.2705], ["Cd", "1a", 0, 0, 0], ["C", "2i", -0.003, 0.6878, 0.4476], ["C", "2i", 0.0606, 0.4421, 0.5309], ["C", "2i", 0.0761, 0.6862, 0.1087], ["C", "2i", 0.1137, 0.2023, 0.6102], ["C", "2i", 0.1755, 0.5646, 0.1553], ["C", "2i", 0.2358, 0.4577, 0.5709], ["C", "2i", 0.2872, 0.2207, 0.6482], ["C", "2i", 0.3483, 0.3487, 0.6287], ["C", "2i", 0.3871, 0.7819, 0.0304], ["C", "2i", 0.3921, 0.5527, 0.1378], ["C", "2i", 0.4985, 0.6636, 0.0728], ["C", "2i", 0.4814, 0.5725, 0.8144], ["O", "2i", -0.0013, 0.739, 0.7413], ["O", "2i", 0.145, 0.0639, 0.1353], ["O", "2i", 0.2002, 0.8938, 0.5397], ["O", "2i", 0.3083, 0.0776, 0.8639], ["O", "2i", 0.2899, 0.5701, 0.8316], ["O", "2i", 0.4008, 0.9643, 0.6893], ["O", "2i", 0.3667, 0.8857, 0.29], ["S", "2i", 0.4164, 0.0835, 0.7333]], "relaxed_in": "r²SCAN+rVV10", "starting_structure": "a measured one from the Crystallography Open Database"}, "ground_state": {"method": "r²SCAN+rVV10", "program": "dft", "energy_above_hull_meV_per_atom": 166, "magnetic_order": "none"}, "notes_on_the_results": {"notes": ["By Löwdin's projections, N1's p orbital along the axis of Vzz holds 1.59 electrons, and the two across it 1.19 each on average; N2's p orbital along the axis of Vzz holds 1.61 electrons, and the two across it 1.30 each on average. These counts move charge from anions to cations, so they compare only between sites with like neighbours, and to about 0.03 electron. In our tests such counts followed large changes of a gradient, but not always those of about 10%.", "Where the asymmetry is near 1, Vzz's sign and axis say little.", "The remaining notes are on the crystal's structure and ground state.", "Its volume ends 8% smaller than in the measured structure from which it began. The calculation leaves out thermal and zero-point expansion."]}, "run_times": {"this_property": ["r²SCAN+rVV10 single point with electric field gradients (77 atoms, 60 k-points): 34 s on 16 vCPUs (AMD EPYC).", "r²SCAN+rVV10 single point (77 atoms, 60 k-points): 49 s on 16 vCPUs (AMD EPYC).", "Together these used 22 vCPU-minutes."]}}